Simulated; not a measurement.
{"formula": "Fe17O18", "space_group": "P-1", "property": "magnetic ground state among collinear orders", "method": {"name": "r²SCAN+U (U = 2.5 eV on Fe)", "program": "dft", "known_error": "On oxides and halides with a U in our tests, it told rightly whether a magnet has a net moment or is an antiferromagnet in 158 of 184, missed measured ordered moments by 0.3 μB on average, and gave an order to 10 of 11 that really have none. Its competing phases and elements may have used one too. Put on one zero, their energies agreed within 0.13 meV per atom in nine of ten, but about one magnetic run in fifty ended in another state."}, "notes": ["The moments are spins alone, and a site's is that within a sphere whose radius is about 0.4 of its atom's shortest bond.", "A label such as Fe1 counts that element's sites, in the structure's order.", "In our tests on oxides, the gap in r²SCAN with a U missed measured ones by 0.5 eV on average, and was about as often too wide as too narrow."], "caution": "Some of these results are doubtful; see the notes after them.", "values": {"magnetic_order": "antiferromagnetic", "kind_of_order_is_decided_in_this_method": false, "net_moment_μB_per_formula_unit": 0.0, "site_moments_μB": {"Fe1": [3.35, -3.35], "Fe2": [3.4, -3.4], "Fe3": [3.39, -3.39], "Fe4": [3.91, -3.91], "Fe5": [3.43, -3.43], "Fe6": [3.4, -3.4], "Fe7": [3.39, -3.39], "Fe8": [3.38, -3.38], "Fe9": [3.47, -3.47], "O1": [0.07, -0.07], "O2": [0.04, -0.04], "O3": [0.03, -0.03], "O4": [0.03, -0.03], "O5": [0.14, -0.14], "O7": [0.08, -0.08], "O8": [0.13, -0.13]}, "list_of_orders": [{"order": "the ground state's order (spins opposed in none of the Fe5–Fe8 pairs at 2.91 Å, all of the Fe2–Fe7 pairs at 2.94 Å, none of the Fe4–Fe9 pairs at 2.95 Å, none of the Fe2–Fe8 pairs at 2.97 Å, all of the Fe1–Fe6 pairs at 3.02 Å, all of the Fe2–Fe9 pairs at 4.14 Å, all of the Fe4–Fe8 pairs at 4.18 Å and all at 4.19 Å)", "energy_meV_per_magnetic_atom": -43}, {"order": "spins opposed in all of the Fe5–Fe8 pairs at 2.91 Å, all of the Fe2–Fe7 pairs at 2.94 Å, all of the Fe4–Fe9 pairs at 2.95 Å, all of the Fe2–Fe8 pairs at 2.97 Å, all of the Fe1–Fe6 pairs at 3.02 Å, all of the Fe2–Fe9 pairs at 4.14 Å, all of the Fe4–Fe8 pairs at 4.18 Å and all at 4.19 Å", "energy_meV_per_magnetic_atom": -38}, {"order": "spins opposed in all of the Fe5–Fe8 pairs at 2.91 Å, all of the Fe2–Fe7 pairs at 2.94 Å, all of the Fe4–Fe9 pairs at 2.95 Å, all of the Fe2–Fe8 pairs at 2.97 Å, none of the Fe1–Fe6 pairs at 3.02 Å, all of the Fe2–Fe9 pairs at 4.14 Å, all of the Fe4–Fe8 pairs at 4.18 Å and all at 4.19 Å", "energy_meV_per_magnetic_atom": -29}, {"order": "parallel spins", "energy_meV_per_magnetic_atom": 0}]}, "structure": {"cell": {"a": 6.785, "b": 8.057, "c": 8.14, "alpha": 110.88, "beta": 95.08, "gamma": 114.78}, "sites": [["Fe", "1a", 0, 0, 0], ["Fe", "2i", 0.0214, 0.3376, 0.336], ["Fe", "2i", 0.1691, 0.7287, 0.0562], ["Fe", "2i", 0.1808, 0.3973, 0.7178], ["Fe", "2i", 0.1785, 0.0604, 0.3962], ["Fe", "2i", 0.3317, 0.1078, 0.7823], ["Fe", "2i", 0.3343, 0.4488, 0.1171], ["Fe", "2i", 0.3365, 0.7698, 0.4476], ["Fe", "2i", 0.4984, 0.8208, 0.8255], ["O", "2i", 0.0688, 0.8533, 0.5094], ["O", "2i", 0.0878, 0.5505, 0.1999], ["O", "2i", 0.1061, 0.2118, 0.865], ["O", "2i", 0.2271, 0.2209, 0.2378], ["O", "2i", 0.2231, 0.5805, 0.5972], ["O", "2i", 0.2545, 0.907, 0.9201], ["O", "2i", 0.4036, 0.6273, 0.9602], ["O", "2i", 0.4132, 0.311, 0.6561], ["O", "2i", 0.4406, 0.9838, 0.3132]], "relaxed_in": "r²SCAN+U (U = 2.5 eV on Fe)", "starting_structure": "a calculated one from the Materials Project"}, "ground_state": {"method": "r²SCAN+U", "program": "dft", "energy_above_hull_meV_per_atom": 32}, "notes_on_the_results": {"notes": ["A second start reached a lower form with another magnetic state, so the kind of order isn't decided.", "By their coarse meshes of k-points, the list's energies can be several meV off.", "Started from a learned potential's guess instead, DFT relaxes the crystal into another form, with space group P-1 and 10.41 Å³ per atom, which is 6 meV per atom lower, and which the energy above the hull doesn't count. That form is ferrimagnetic, with moments of up to 3.94 μB within atomic spheres.", "The lowest calculated mixture of competing phases rests on the fitted energy of Fe, with which that metal's compounds are usually off by 0.1 eV for each of its atoms, and seldom by over 0.3. Alloys and other metal-rich compounds of Fe are left out in r²SCAN+U, and one of them might lower the mixture.", "Spins are parallel out to 2.93 Å, and opposed in all of the Fe2–Fe7 pairs at 2.95 Å and in none of the Fe4–Fe7 pairs at 2.96 Å. The pairs that O bridges at over 140° are Fe–O–Fe at 4.13 to 4.46 Å (164 to 176°), all opposed.", "This is the lowest state found from 56 collinear starts. The list's distances and energies, per Fe, are from rougher runs with fewer k-points, on the structure relaxed from parallel spins. With the two compared states relaxed and with the full k-points, this state lies 46 meV per Fe below parallel spins. The list leaves out further states, from −28 up.", "The electrons with a U may settle in several states, and this is the lowest that a search found in this cell."]}}